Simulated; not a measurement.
{"formula": "La2(C4O4)(SO4)2·4H2O", "space_group": "P2_1/c", "property": "band gap under pressure", "method": {"name": "r²SCAN+rVV10, from cells of slightly less and more volume with the shape and atoms relaxed, at 0 K", "program": "dft", "known_error": "In our tests of r²SCAN on nine mostly stiff crystals without moments, the gap's dE/d ln V was on average 1.0 eV from the measured one and its dE/dP 7 meV per GPa, though a soft crystal's error per GPa can be many times that."}, "notes": ["The remaining notes are on the crystal's structure and ground state.", "The gap in r²SCAN+rVV10 is typically 20 to 30% too narrow, by our tests."], "caution": "Some of these results are doubtful; see the notes after them.", "values": {"gap_slope_with_pressure_meV_per_GPa": -13.6, "gap_slope_with_log_volume_eV": 0.58, "least_direct_gap_slope_with_log_volume_eV": 0.58, "hydrostatic_bulk_modulus_GPa": 42.7}, "structure": {"cell": {"a": 6.496, "b": 10.899, "c": 10.789, "beta": 117.92}, "sites": [["La", "4e", 0.0602, 0.1583, 0.3921], ["H", "4e", 0.0555, 0.5214, 0.6607], ["H", "4e", 0.1363, 0.1037, 0.1285], ["H", "4e", 0.3036, 0.1006, 0.7011], ["H", "4e", 0.4586, 0.2091, 0.7031], ["C", "4e", 0.3623, 0.0566, 0.9834], ["C", "4e", 0.4184, 0.5238, 0.3948], ["S", "4e", 0.2729, 0.6762, 0.9625], ["O", "4e", 0.1252, 0.0572, 0.2021], ["O", "4e", 0.1433, 0.5634, 0.9668], ["O", "4e", 0.1953, 0.7107, 0.8152], ["O", "4e", 0.1911, 0.1231, 0.9618], ["O", "4e", 0.2137, 0.7283, 0.5382], ["O", "4e", 0.2971, 0.1844, 0.6667], ["O", "4e", 0.3204, 0.5492, 0.267], ["O", "4e", 0.4766, 0.1523, 0.467]], "relaxed_in": "r²SCAN+rVV10", "starting_structure": "a measured one from the Crystallography Open Database"}, "ground_state": {"method": "r²SCAN+rVV10", "program": "dft", "energy_above_hull_meV_per_atom": 90, "band_gap_eV": 3.24, "magnetic_order": "none"}, "notes_on_the_results": {"notes": ["With 2% less and more volume (steps of 0.02 in ln V), and the shape and atoms relaxed, the pressure changes by +0.86 and −0.85 GPa, which is a bulk modulus of 42.7 GPa. Each 1% of volume changes a by 0.45%, b by 0.19% and c by 0.73%, and the angles too.", "The r²SCAN+rVV10 gap changes by −13 meV when squeezed and by +10 meV when stretched, so dE/d ln V is 0.58 eV and dE/dP is −13.6 meV per GPa.", "The gap stays direct, so the least direct gap has nearly the same slope.", "A slope of under 1 eV in the volume is within the method's error, so even its sign is unsure."]}, "run_times": {"this_property": ["r²SCAN+rVV10 relaxation in a fixed cell, 9 runs (64 atoms, 60 k-points): from 53 s (5 steps) to 2.3 min (9 steps) on 16 vCPUs, summing to 15 min.", "r²SCAN+rVV10 single point with band energies, 3 runs (64 atoms, 20 k-points, bands at 56 k-points): 32 to 43 s each on 16 vCPUs (Intel Xeon), summing to 1.9 min.", "Together these used 4.6 vCPU-hours."]}}